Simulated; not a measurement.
{"formula": "MnCl2·2H2O", "space_group": "C2/m", "property": "magnetic ground state among collinear orders", "method": {"name": "r²SCAN+U+rVV10 (U = 1.7 eV on Mn)", "program": "dft", "known_error": "On oxides and halides with a U in our tests, it told rightly whether a magnet has a net moment or is an antiferromagnet in 158 of 184, missed measured ordered moments by 0.3 μB on average, and gave an order to 10 of 11 that really have none. Its competing phases and elements may have used one too. Put on one zero, their energies agreed within 0.13 meV per atom in nine of ten, but about one magnetic run in fifty ended in another state."}, "notes": ["The moments are spins alone, and a site's is that within a sphere whose radius is about 0.4 of its atom's shortest bond.", "In our tests on oxides of divalent Mn or Ni, the gap in r²SCAN with a U was mostly too narrow, by up to 1.8 eV."], "caution": "Some of these results are doubtful; see the notes after them.", "structure": {"cell": {"a": 7.232, "b": 8.659, "c": 3.666, "beta": 97.5}, "sites": [["Mn", "2a", 0, 0, 0], ["O", "4g", 0, 0.2457, 0], ["H", "8j", 0.0825, 0.3126, 0.1608], ["Cl", "4i", 0.2478, 0, 0.5517]], "relaxed_in": "r²SCAN+U+rVV10 (U = 1.7 eV on Mn)", "starting_structure": "a measured one from the Crystallography Open Database"}, "values": {"magnetic_order": "antiferromagnetic", "kind_of_order_is_decided_in_this_method": true, "net_moment_μB_per_formula_unit": 0.0, "site_moments_μB": {"Mn": [4.21, -4.21]}, "list_of_orders": [{"order": "the ground state's order (spins opposed in all of the Mn–Mn pairs at 3.67 Å, none at 5.64 Å and all at 6.47 Å)", "energy_meV_per_magnetic_atom": -2.9}, {"order": "spins opposed in half of the Mn–Mn pairs at 3.67 Å, half at 5.64 Å and all at 6.47 Å", "energy_meV_per_magnetic_atom": -2.6}, {"order": "spins opposed in all of the Mn–Mn pairs at 3.67 Å, half at 5.64 Å and half at 6.47 Å", "energy_meV_per_magnetic_atom": -2.4}, {"order": "spins opposed in all of the Mn–Mn pairs at 3.67 Å, all at 5.64 Å and none at 6.47 Å", "energy_meV_per_magnetic_atom": -1.6}, {"order": "parallel spins", "energy_meV_per_magnetic_atom": 0}]}, "measured": ["The measured magnetic order is antiferromagnetic, with antiferromagnetic coupling along the chains of Mn, by nuclear magnetic resonance, at low temperature (Spence and Rao, The Journal of Chemical Physics, 1970).", "A real order can be non-collinear, or repeat over a longer distance than any of the few arrangements that are calculated."], "ground_state": {"method": "r²SCAN+U+rVV10", "program": "dft", "energy_above_hull_meV_per_atom": 0}, "notes_on_the_results": {"notes": ["By their coarse meshes of k-points, the list's energies can be several meV off.", "Spins are opposed in all of the Mn–Mn pairs at 3.67 Å. The spins form alternating (001) layers, 3.6 Å apart.", "This is the lowest state found from eight collinear starts. The list's distances and energies, per Mn, are from rougher runs with fewer k-points, on the structure relaxed from parallel spins. With the two compared states relaxed and with the full k-points, this state lies 3.0 meV per Mn below parallel spins. The list leaves out further states, from −1.5 up."]}}